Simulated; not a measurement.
{"material": "amorphous SiO₂/largely crystalline HfO₂ with an oxide layer of 50% Mo and 50% Pr", "family": "dipole layers between amorphous silica and largely crystalline hafnia", "design": {"dopant": "Pr", "codopant": "Mo", "share": 50}, "added_cations_1e14_per_cm2": {"Mo": 3.63, "Pr": 3.63}, "method": "Learned potentials made this structure. NEP89 quenched the two films, and PET-MAD relaxed them, and then, with every mass set to 25 u, melted the middle of the stack at 5000 K, held it at 3200 K for 4.5 ps, cooled it to 1400 K in 9 ps and then to 100 K, and relaxed it. r²SCAN in our DFT code at 500 eV (PAW, Γ point, dipole correction) then relaxed it for up to 12 steps, towards 0.12 eV/Å. Atoms tagged 0 stayed where the potentials put them, and those tagged 2 moved as one body. The undoped stacks' and crystalline oxides' values were calculated beforehand in our DFT code, with the same PAW files. A threshold shift is the vacuum step of a blank, which is the same stack with a layer of HfO₂, less this stack's. The learned potential is poor for open 4f shells, so it melted La in place of Pr, and only the DFT relaxation tells the two apart. There Pr is trivalent, with its 4f electrons held in the core, so their levels are left out of the gap.", "check_against_measurements": "This method missed its check: for six elements, differences between mean shifts were 0.32 V off, where 0.25 was allowed and predicting no change gives 0.44. That supports a large change's direction, and not its size. The other quantities are unchecked. No measured shift was compared for Mo. No measured shift was compared for Pr.", "limits": "There is no silicon channel, gate metal or fixed charge, and the layer was put at the interface by hand. The potentials have no explicit long-range electrostatics. PET-MAD's energies favour large dipoles more than r²SCAN's do, so it probably exaggerates differences between layers. The slab's free faces can set its gap. The melt's height is fixed by an assumed volume for each oxide, which the added thickness mostly repeats.", "note": "This is one small glass. Its step scatters from glass to glass by 0.6 to 1.2 V, depending on the layer, so only the mean of many is a prediction. A state's shares are as our DFT code divides it among the atoms, and another division would give other shares.", "caution": "Some of these results are doubtful; see the notes after them.", "zero_of_the_shifts": "The blank only adds HfO₂ to HfO₂, which should shift nothing, yet its vacuum step lies 0.26 ± 0.05 V from that of the stack with no layer, for an unknown cause. So the zero of these shifts is unsure by about that much, and those from the blank were mostly more negative than the measured ones.", "threshold_shift_of_all_cells_V": {"mean": -0.447, "standard_error": 0.077, "cells": 127, "mean_from_the_stack_with_no_layer": -0.185}, "r2SCAN": {"vacuum_step_hafnia_less_silica_eV": -0.861, "slab_gap_eV": 2.358, "highest_filled_state_shares": {"O": 0.95, "Si": 0.0, "Hf": 0.03, "Mo": 0.01, "Pr": 0.0}, "lowest_empty_state_shares": {"O": 0.38, "Si": 0.0, "Hf": 0.02, "Mo": 0.57, "Pr": 0.03}, "threshold_shift_V": -0.916, "largest_force_left_eV_per_angstrom": 0.111, "dopants": {"Mo": {"effective_coordination_number": 4.36, "oxygen_bond_angstrom": 1.815, "share_of_its_oxygens_on_Si": 0.16, "share_of_its_oxygens_on_Hf": 0.47}, "Pr": {"effective_coordination_number": 5.88, "oxygen_bond_angstrom": 2.442, "share_of_its_oxygens_on_Si": 0.41, "share_of_its_oxygens_on_Hf": 0.5}}, "Si_O_Si_bridges": 42, "oxygens_on_one_Si": 12, "O_O_bonds": 0}, "structure_from_the_learned_potentials": {"cell_angstrom": [10.5, 10.5, 31.0], "elements": "O O Si O Si Si Si O O O O Si O O O O O O O Si O Si O Si O Si Si O O Si O Si O O O O O Si O O Si O Si Si O O Si O O O O Si Si O O O Si O Si O O O O O O O O Si O Si Si O O O O O Hf O O Hf Hf Hf O O Hf O O O O O Hf O O Hf Hf Hf Hf O O O O O Hf O Hf O O O Hf O O O O O O O Hf Hf Hf Hf Hf O Hf Hf O O O O O O Hf O O Hf O O O Hf O O Hf O O O Mo O Mo O O Pr O Mo O O O O O O O O O O O Pr Pr Mo O O O Pr", "tags": "10101110010010010110101010010010010000111011101000000100111001110110001011212111111121122221121212111121122121122222111111212111111121111221111111111111111111111111111111", "positions_angstrom": [[3.574, 1.243, 10.179], [4.858, 1.587, 7.844], [4.903, 6.774, 9.682], [4.294, 5.002, 6.922], [0.363, 2.884, 11.92], [2.612, 0.969, 11.458], [9.385, 7.759, 11.745], [9.667, 4.363, 6.326], [8.791, 8.791, 8.47], [1.933, 2.421, 11.83], [9.619, 6.216, 7.99], [8.195, 3.984, 6.947], [4.09, 5.833, 10.723], [8.882, 0.385, 5.375], [7.023, 5.058, 6.591], [10.262, 3.371, 10.443], [2.601, 3.229, 6.11], [2.854, 7.616, 13.904], [7.733, 2.692, 11.025], [2.325, 1.642, 6.211], [8.814, 0.744, 15.269], [7.65, 1.052, 6.221], [2.436, 8.058, 16.784], [9.894, 7.629, 8.726], [4.837, 3.797, 15.198], [5.708, 5.776, 7.179], [1.197, 8.036, 6.45], [7.778, 7.847, 12.009], [0.794, 8.129, 8.048], [0.125, 5.529, 6.896], [5.68, 7.906, 10.511], [8.999, 10.402, 8.475], [2.305, 1.253, 7.814], [3.499, 0.273, 12.615], [0.942, 1.291, 5.468], [7.701, 0.554, 7.773], [5.988, 5.991, 8.766], [3.509, 1.893, 8.721], [5.71, 9.262, 12.741], [5.516, 6.586, 12.81], [4.644, 5.325, 12.15], [0.524, 9.231, 5.598], [6.164, 7.908, 12.031], [3.393, 4.386, 14.693], [0.769, 7.783, 20.957], [8.339, 3.732, 8.544], [8.183, 7.99, 17.698], [3.242, 3.494, 8.73], [4.696, 9.592, 7.287], [5.389, 7.23, 6.517], [7.774, 2.646, 6.168], [4.857, 0.524, 6.586], [4.173, 8.086, 7.195], [8.124, 5.016, 10.958], [3.883, 7.493, 8.688], [3.593, 0.827, 5.602], [8.697, 3.696, 10.111], [3.465, 4.859, 13.143], [7.276, 3.967, 11.975], [1.544, 5.079, 7.556], [6.196, 0.616, 5.687], [1.35, 0.019, 10.994], [5.666, 4.105, 11.921], [9.976, 7.386, 10.314], [0.556, 6.672, 5.829], [9.34, 0.319, 10.0], [0.112, 4.022, 12.997], [10.387, 0.167, 5.955], [2.803, 8.039, 6.334], [2.924, 4.26, 7.325], [10.266, 0.165, 11.324], [10.269, 0.291, 7.565], [4.9, 2.789, 22.407], [8.405, 1.02, 22.794], [6.012, 4.508, 23.801], [7.277, 2.544, 17.005], [1.737, 6.254, 24.778], [4.972, 6.245, 22.303], [4.781, 2.265, 17.69], [1.581, 9.679, 20.967], [9.416, 5.221, 14.104], [3.518, 1.1, 18.974], [4.576, 9.906, 18.297], [8.42, 7.975, 22.813], [9.422, 1.005, 24.556], [5.361, 1.213, 19.923], [3.306, 8.385, 20.863], [6.01, 1.007, 23.809], [8.208, 2.755, 24.903], [3.067, 8.006, 24.74], [6.9, 6.26, 23.183], [7.268, 9.318, 17.688], [2.113, 9.918, 19.009], [1.737, 9.751, 24.782], [3.97, 7.979, 22.838], [6.9, 2.756, 23.184], [1.479, 2.532, 21.119], [8.206, 6.25, 24.898], [7.341, 6.109, 21.146], [9.965, 9.714, 20.209], [7.286, 6.668, 17.312], [2.458, 9.71, 22.902], [9.424, 4.506, 24.543], [8.459, 7.467, 19.21], [9.179, 7.98, 20.94], [3.063, 1.003, 24.729], [10.486, 2.747, 23.84], [7.833, 1.078, 19.193], [6.9, 9.757, 23.186], [8.389, 4.433, 22.834], [2.606, 6.289, 22.979], [8.206, 9.751, 24.909], [10.485, 6.253, 23.842], [10.484, 9.751, 23.851], [6.01, 8.007, 23.81], [0.697, 4.5, 25.616], [4.007, 4.58, 22.962], [4.038, 0.999, 22.9], [4.06, 1.929, 15.882], [8.654, 4.396, 20.76], [6.392, 2.807, 19.078], [7.345, 2.79, 21.124], [9.422, 8.006, 24.552], [6.411, 9.995, 19.372], [3.065, 4.507, 24.728], [7.806, 4.431, 18.982], [0.511, 0.856, 21.603], [4.993, 9.786, 22.375], [9.79, 9.323, 12.14], [2.971, 0.968, 21.011], [6.388, 6.108, 19.215], [5.725, 8.043, 19.771], [0.697, 1.006, 25.625], [9.009, 0.962, 20.829], [0.339, 5.043, 18.933], [4.797, 6.612, 17.901], [10.002, 2.878, 20.588], [1.736, 2.752, 24.776], [0.696, 8.0, 25.623], [7.552, 9.722, 21.142], [3.844, 8.108, 18.88], [5.355, 4.426, 19.556], [10.082, 1.464, 12.268], [2.478, 2.81, 22.893], [8.836, 2.127, 16.343], [0.678, 8.746, 14.931], [1.15, 5.935, 20.241], [9.927, 6.867, 12.948], [9.589, 3.628, 15.679], [1.002, 10.022, 16.96], [7.816, 4.12, 13.467], [4.533, 9.992, 14.127], [0.517, 5.992, 15.3], [3.143, 10.472, 15.171], [2.146, 2.683, 19.252], [10.143, 1.725, 17.504], [9.922, 5.957, 21.102], [2.468, 3.109, 15.116], [9.493, 8.367, 16.848], [5.127, 8.65, 15.129], [2.462, 1.415, 17.098], [2.294, 6.698, 19.142], [3.063, 5.635, 15.664], [5.694, 6.321, 15.704], [1.268, 3.602, 17.246], [1.817, 7.318, 15.238], [5.476, 0.887, 14.693], [7.984, 6.595, 14.774], [2.029, 4.657, 21.115], [8.824, 8.664, 14.597]]}, "structure_after_r2SCAN": {"cell_angstrom": [10.5, 10.5, 31.0], "elements": "O O Si O Si Si Si O O O O Si O O O O O O O Si O Si O Si O Si Si O O Si O Si O O O O O Si O O Si O Si Si O O Si O O O O Si Si O O O Si O Si O O O O O O O O Si O Si Si O O O O O Hf O O Hf Hf Hf O O Hf O O O O O Hf O O Hf Hf Hf Hf O O O O O Hf O Hf O O O Hf O O O O O O O Hf Hf Hf Hf Hf O Hf Hf O O O O O O Hf O O Hf O O O Hf O O Hf O O O Mo O Mo O O Pr O Mo O O O O O O O O O O O Pr Pr Mo O O O Pr", "tags": "10101110010010010110101010010010010000111011101000000100111001110110001011212111111121122221121212111121122121122222111111212111111121111221111111111111111111111111111111", "positions_angstrom": [[3.587, 1.268, 10.189], [4.858, 1.587, 7.844], [4.938, 6.82, 9.688], [4.294, 5.002, 6.922], [0.382, 3.021, 11.902], [2.609, 1.074, 11.472], [9.37, 7.9, 11.753], [9.667, 4.363, 6.326], [8.791, 8.791, 8.47], [1.944, 2.542, 11.792], [9.619, 6.216, 7.99], [8.195, 3.984, 6.947], [4.136, 5.914, 10.758], [8.882, 0.385, 5.375], [7.023, 5.058, 6.591], [10.269, 3.486, 10.424], [2.601, 3.229, 6.11], [3.025, 8.114, 13.987], [7.76, 2.809, 11.082], [2.325, 1.642, 6.211], [8.696, 0.974, 15.211], [7.65, 1.052, 6.221], [2.43, 8.311, 16.848], [9.894, 7.629, 8.726], [4.922, 4.08, 15.239], [5.708, 5.776, 7.179], [1.197, 8.036, 6.45], [7.77, 8.021, 12.071], [0.794, 8.129, 8.048], [0.125, 5.529, 6.896], [5.729, 7.958, 10.503], [8.999, 10.402, 8.475], [2.305, 1.253, 7.814], [3.445, 0.433, 12.69], [0.942, 1.291, 5.468], [7.701, 0.554, 7.773], [5.988, 5.991, 8.766], [3.509, 1.893, 8.721], [5.631, 9.422, 12.728], [5.533, 6.75, 12.856], [4.689, 5.466, 12.204], [0.524, 9.231, 5.598], [6.146, 8.077, 12.049], [3.492, 4.704, 14.762], [0.749, 8.054, 20.907], [8.339, 3.732, 8.544], [8.2, 8.477, 17.794], [3.242, 3.494, 8.73], [4.696, 9.592, 7.287], [5.389, 7.23, 6.517], [7.774, 2.646, 6.168], [4.857, 0.524, 6.586], [4.173, 8.086, 7.195], [8.129, 5.13, 10.915], [3.883, 7.493, 8.688], [3.593, 0.827, 5.602], [8.697, 3.781, 10.113], [3.481, 5.039, 13.174], [7.329, 4.114, 12.004], [1.544, 5.079, 7.556], [6.196, 0.616, 5.687], [1.353, 0.12, 11.0], [5.719, 4.25, 12.015], [9.952, 7.466, 10.33], [0.556, 6.672, 5.829], [9.338, 0.373, 9.983], [0.146, 4.162, 12.983], [10.387, 0.167, 5.955], [2.803, 8.039, 6.334], [2.924, 4.26, 7.325], [10.27, 0.288, 11.311], [10.269, 0.291, 7.565], [4.748, 3.216, 22.524], [8.274, 1.477, 22.923], [5.861, 4.937, 23.919], [7.298, 2.789, 17.055], [1.586, 6.683, 24.896], [4.849, 6.663, 22.398], [4.752, 2.632, 17.744], [1.486, 10.015, 21.048], [9.505, 5.407, 14.134], [3.429, 1.468, 19.057], [4.512, 10.292, 18.4], [8.296, 8.403, 22.91], [9.271, 1.434, 24.673], [5.266, 1.649, 20.0], [3.25, 8.809, 20.96], [5.859, 1.436, 23.926], [8.057, 3.184, 25.02], [2.916, 8.435, 24.857], [6.749, 6.689, 23.3], [7.288, 9.797, 17.87], [1.999, 10.291, 19.08], [1.586, 10.18, 24.899], [3.838, 8.405, 22.965], [6.75, 3.185, 23.301], [1.382, 2.897, 21.201], [8.055, 6.679, 25.016], [7.358, 6.577, 21.229], [9.831, 9.961, 20.536], [7.308, 7.174, 17.354], [2.302, 10.095, 23.007], [9.273, 4.935, 24.66], [8.508, 7.873, 19.269], [9.16, 8.109, 21.089], [2.912, 1.432, 24.846], [10.335, 3.176, 23.957], [7.789, 1.51, 19.358], [6.75, 10.186, 23.304], [8.236, 4.87, 22.957], [2.454, 6.713, 23.091], [8.055, 10.18, 25.026], [10.334, 6.682, 23.96], [10.333, 10.18, 23.969], [5.859, 8.436, 23.927], [0.546, 4.93, 25.733], [3.837, 5.005, 23.062], [3.89, 1.428, 23.026], [4.088, 2.222, 15.95], [8.55, 4.732, 20.9], [6.34, 3.209, 19.164], [7.166, 3.248, 21.244], [9.271, 8.435, 24.669], [6.346, 10.434, 19.512], [2.914, 4.936, 24.845], [7.8, 4.821, 19.064], [0.432, 1.222, 21.688], [4.839, 10.21, 22.524], [9.788, 9.46, 12.146], [2.88, 1.352, 21.098], [6.414, 6.536, 19.243], [5.709, 8.433, 19.877], [0.546, 1.435, 25.742], [8.928, 1.257, 20.999], [0.435, 5.401, 18.913], [4.834, 7.026, 17.941], [9.898, 3.243, 20.734], [1.585, 3.182, 24.894], [0.545, 8.429, 25.741], [7.346, 10.242, 21.302], [3.865, 8.472, 18.989], [5.346, 4.869, 19.566], [10.094, 1.596, 12.242], [2.32, 3.189, 23.015], [8.801, 2.334, 16.307], [0.716, 8.974, 14.929], [1.209, 6.227, 20.274], [9.957, 7.046, 12.963], [9.612, 3.86, 15.713], [1.074, 10.313, 16.936], [7.915, 4.324, 13.468], [4.52, 10.198, 14.192], [0.717, 6.216, 15.245], [3.167, 10.677, 15.304], [2.003, 2.987, 19.303], [10.113, 1.879, 17.447], [9.98, 6.162, 21.201], [2.518, 3.503, 15.271], [9.474, 8.865, 16.881], [5.323, 8.954, 15.194], [2.454, 1.739, 17.128], [2.436, 6.988, 19.288], [3.297, 6.064, 15.604], [5.783, 6.651, 15.735], [1.167, 3.812, 17.283], [1.94, 7.626, 15.253], [5.41, 1.177, 14.645], [8.102, 6.758, 14.842], [2.122, 4.971, 21.182], [8.909, 8.867, 14.587]]}, "notes_on_the_results": {"known_limit": "Where our DFT code holds a lanthanide's 4f shell in the core, it uses pslibrary's PAW files with an added f projector. That projector was set by agreement with VASP, so a repeat in VASP isn't wholly independent. "}, "run_times": ["melt and quench of 2 cells with the learned potential PET-MAD, 64 runs (170 atoms): 4,188 to 8,327 s each on 4 vCPUs (AMD EPYC).", "r²SCAN relaxation in our DFT code, 128 runs (170 atoms): 178 to 1,289 s each on 16 vCPUs (AMD EPYC, Intel Xeon).", "HSE06 single point in our DFT code, 4 runs (170 atoms): 519 to 1,327 s each on 16 vCPUs (AMD EPYC, Intel Xeon)."]}